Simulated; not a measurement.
{"formula": "Y6MoO12", "space_group": "R-3", "property": "Seebeck coefficient against doping and temperature", "of": {"carriers": "electrons"}, "method": {"name": "Boltzmann equation at a constant relaxation time, on r²SCAN's bands with spin–orbit coupling", "program": "The DFT code and BoltzTraP2 26.3.1", "known_error": "In our only tests with gaps over 1 eV in r²SCAN, on three oxides and TiCoSb, whose gaps reach 2.2 eV, it fell short of all 14 measured coefficients, typically by a third."}, "notes": ["BoltzTraP2 interpolated the bands from 152 k-points that symmetry leaves distinct, and misses further points near the edges by about 1 meV.", "Each mass is that of one parabolic band with as many electrons and the same conductivity or Seebeck coefficient.", "The values without an axis are for grains of all orientations side by side.", "While one sign of carrier conducts, the coefficient depends on how the relaxation time changes with energy, and not on its length. The second set of values has scattering in proportion to the density of states, which in doped crystals missed measurements by more, nearly always falling short, and sometimes had the wrong sign.", "Doping only moves the Fermi level in the static crystal's bands, which is crude at 10²¹ per cm³. Phonon drag and polarons are left out, and whether the crystal can be so doped or so heated isn't calculated.", "The remaining notes are on the crystal's structure and ground state.", "The gap in r²SCAN is typically 20 to 30% too narrow, by our tests."], "caution": "Some of these results are doubtful; see the notes after them.", "values": {"net_doping_per_cm3": [1e+18, 1e+19, 1e+20, 1e+21], "seebeck_coefficient_microvolt_per_K": {"300 K": [-739, -541, -342, -136], "600 K": [-776, -578, -379, -176], "900 K": [-805, -607, -408, -208]}, "seebeck_coefficient_with_scattering_by_density_of_states_microvolt_per_K": {"300 K": [-724, -525, -326, -120], "600 K": [-765, -567, -368, -165], "900 K": [-797, -598, -400, -199]}, "seebeck_coefficient_by_axis_microvolt_per_K": {"a": {"300 K": [-745, -547, -348, -143], "600 K": [-785, -586, -388, -186], "900 K": [-817, -618, -420, -221]}, "c": {"300 K": [-736, -538, -338, -132], "600 K": [-771, -573, -374, -170], "900 K": [-797, -599, -400, -199]}}, "conductivity_over_relaxation_time_1e18_per_ohm_m_s": {"300 K": [0.0025, 0.025, 0.25, 2.1], "600 K": [0.0012, 0.012, 0.12, 1.0], "900 K": [0.00077, 0.0076, 0.076, 0.68]}, "conductivity_over_relaxation_time_by_axis_1e18_per_ohm_m_s": {"a": {"300 K": [0.0013, 0.013, 0.13, 1.1], "600 K": [0.00068, 0.0068, 0.068, 0.6], "900 K": [0.00045, 0.0045, 0.045, 0.41]}, "c": {"300 K": [0.0048, 0.048, 0.47, 3.9], "600 K": [0.0023, 0.023, 0.22, 1.9], "900 K": [0.0014, 0.014, 0.14, 1.2]}}, "fermi_level_above_the_conduction_band_bottom_eV": {"300 K": [-0.19, -0.13, -0.07, 0.0], "600 K": [-0.42, -0.3, -0.18, -0.05], "900 K": [-0.66, -0.48, -0.3, -0.11]}, "conductivity_mass_in_electron_masses": {"300 K": [11, 11, 11, 14], "600 K": [23, 23, 24, 27], "900 K": [37, 37, 37, 41]}, "seebeck_mass_in_electron_masses": {"300 K": [6.7, 6.7, 6.6, 5.3], "600 K": [4.5, 4.5, 4.4, 3.9], "900 K": [3.7, 3.7, 3.7, 3.4]}, "highest_power_factor_over_relaxation_time_1e10_W_per_m_K2_s": {"300 K": 4.5, "600 K": 3.3, "900 K": 2.9}, "doping_at_that_power_factor_per_cm3": {"300 K": 5e+20, "600 K": 8e+20, "900 K": 1e+21}, "seebeck_coefficient_at_that_power_factor_microvolt_per_K": {"300 K": -203, "600 K": -201, "900 K": -208}, "gap_of_these_bands_eV": 2.62}, "structure": {"cell": {"a": 9.75, "c": 9.326}, "sites": [["Y", "18f", 0.0424, 0.2551, 0.6439], ["Mo", "3a", 0, 0, 0], ["O", "18f", 0.032, 0.2235, 0.4003], ["O", "18f", 0.0382, 0.1828, 0.888]], "relaxed_in": "r²SCAN", "starting_structure": "a calculated one from the Materials Cloud three-dimensional crystals database, as copied in the data set Massive Atomic Diversity"}, "ground_state": {"method": "r²SCAN", "program": "dft", "energy_above_hull_meV_per_atom": 0, "magnetic_order": "none"}, "notes_on_the_results": {"notes": ["The electrons are so heavy that they may hop rather than move in bands, which the calculation assumes.", "The bands have a gap of 2.62 eV, against a gap of 2.63 eV without spin–orbit coupling.", "Within 0.3 eV of their bottom, the conduction bands have minima at the zone-boundary point k = (0.5, 0.5, 0) (one valley), at Γ (one valley, 0.13 eV higher), at the zone-boundary point k = (0, 1, 0.5) (one valley, 0.16 eV higher), at Γ (one valley, 0.25 eV higher) and further off at other points. Here k is in the reciprocal axes of the conventional cell. Valleys with a barrier of under 15 meV between them count as one.", "The highest power factor is sought among the dopings of 10¹⁷ to 10²¹ per cm³ that give the coefficient the carriers' own sign, and leave the Fermi level within 0.5 eV of the gap. At 900 K it is still rising at one of those limits."]}, "run_times": {"this_property": ["r²SCAN+SOC single point with band energies, 2 runs (19 atoms, 54 k-points): 92 s (bands at 32 k-points) and 1.8 min (bands at 160 k-points) on 16 vCPUs (AMD EPYC).", "BoltzTraP2, band interpolation and Boltzmann transport (19 atoms, 15 bands, 152 irreducible k-points): 5 s on 4 vCPUs (Intel Xeon).", "BoltzTraP2, band interpolation and search for valleys (19 atoms, 15 bands, 152 irreducible k-points): 2 s on 4 vCPUs (Intel Xeon).", "Together these used 54 vCPU-minutes."]}}